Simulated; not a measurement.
{"formula": "C8H2Br4S2", "space_group": "C2/c", "property": "electric field gradients and quadrupole couplings", "method": {"name": "r²SCAN+rVV10", "program": "dft", "known_error": "In our tests on 74 crystals, 83 quadrupole couplings of various elements lay typically 10% from the measured ones, and within 25% four times in five, though small ones can be far off."}, "notes": ["The gradients are for atoms at rest. Vzz is the tensor's principal value of largest size. A coupling is the size of eQVzz/h, for the isotope's tabulated quadrupole moment Q (Stone, IAEA, INDC(NDS)-0833, 2021). A site's number counts its element's sites in the structure's order.", "Our tests had no ²H. Where water or a CH₃, NH₃ or NH₄ group turns, a measured coupling is an average, and can be far smaller.", "The remaining notes are on the crystal's structure and ground state.", "In a crystal of molecules, the gap in r²SCAN+rVV10 was typically 35 to 45% narrower than by G₀W₀ in our tests."], "values": {"sites": {"C1": {"Vzz_1e21_V_per_m2": 1.7, "asymmetry": 0.44}, "C2": {"Vzz_1e21_V_per_m2": 2.64, "asymmetry": 0.32}, "C3": {"Vzz_1e21_V_per_m2": 2.74, "asymmetry": 0.78}, "C4": {"Vzz_1e21_V_per_m2": 1.39, "asymmetry": 0.51}, "H": {"Vzz_1e21_V_per_m2": 2.95, "asymmetry": 0.07, "isotope": "2H", "quadrupole_coupling_size_MHz": 0.204, "highest_NQR_line_MHz": 0.156}, "S": {"Vzz_1e21_V_per_m2": 17.9, "asymmetry": 0.67, "isotope": "33S", "quadrupole_coupling_size_MHz": 30.1, "highest_NQR_line_MHz": 16.1}, "Br1": {"Vzz_1e21_V_per_m2": 81.5, "asymmetry": 0.05, "Vzz_axis": "towards a neighbouring C", "isotope": "79Br", "quadrupole_coupling_size_MHz": 608, "highest_NQR_line_MHz": 304}, "Br2": {"Vzz_1e21_V_per_m2": 77.3, "asymmetry": 0.09, "Vzz_axis": "towards a neighbouring C", "isotope": "79Br", "quadrupole_coupling_size_MHz": 577, "highest_NQR_line_MHz": 289}}}, "structure": {"cell": {"a": 16.839, "b": 3.904, "c": 18.753, "beta": 116.13}, "sites": [["C", "8f", 0.0298, 0.0882, 0.2918], ["C", "8f", 0.096, 0.1581, 0.4384], ["C", "8f", 0.1171, 0.0127, 0.8312], ["C", "8f", 0.1555, 0.0242, 0.4146], ["H", "8f", 0.2229, 0.0443, 0.9538], ["S", "8f", 0.0048, 0.2406, 0.1393], ["Br", "8f", 0.1156, 0.2465, 0.5426], ["Br", "8f", 0.1836, 0.2001, 0.7818]], "relaxed_in": "r²SCAN+rVV10", "starting_structure": "a measured one from the Crystallography Open Database"}, "ground_state": {"method": "r²SCAN+rVV10", "program": "dft", "energy_above_hull_meV_per_atom": 274, "magnetic_order": "none"}, "notes_on_the_results": {"notes": ["By Löwdin's projections, Br1's p orbital along the axis of Vzz holds 1.15 electrons, and the two across it 1.93 each on average; Br2's p orbital along the axis of Vzz holds 1.18 electrons, and the two across it 1.94 each on average. These counts move charge from anions to cations, so they compare only between sites with like neighbours, and to about 0.03 electron. In our tests such counts followed large changes of a gradient, but not always those of about 10%."]}, "run_times": {"this_property": ["r²SCAN+rVV10 single point with electric field gradients (32 atoms, 80 k-points): 14 s on 16 vCPUs (AMD EPYC).", "r²SCAN+rVV10 single point (32 atoms, 80 k-points): 22 s on 16 vCPUs (Intel Xeon).", "Together these used 9.6 vCPU-minutes."]}}